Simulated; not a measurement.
{"formula": "La3NSe3", "space_group": "P2_1/c", "property": "relaxed structure and formation energy", "method": {"name": "r²SCAN+rVV10", "program": "dft"}, "notes": ["A learned potential took the relaxation's first steps, and DFT finished it. No distortion of lower symmetry was looked for, except any that an order of spins or orbitals brings, so the crystal may be unstable against one.", "The hull is built from a list of measured and predicted phases of these elements, in the same method. Most of those were relaxed by a learned potential and then loosely by DFT, which in a few left the potential's cell as it was.", "A label such as La1 counts that element's sites, in the structure's order.", "The formation energy is relative to double hcp La, N₂ molecules and trigonal Se.", "The gap in r²SCAN+rVV10 is typically 20 to 30% too narrow, by our tests."], "structure": {"cell": {"a": 7.591, "b": 13.083, "c": 9.233, "beta": 126.14}, "sites": [["La", "4e", 0.1849, 0.0726, 0.2509], ["La", "4e", 0.1976, 0.0816, 0.6726], ["La", "4e", 0.269, 0.7128, 0.2726], ["N", "4e", 0.0302, 0.571, 0.1503], ["Se", "4e", 0.2207, 0.2105, 0.9718], ["Se", "4e", 0.2972, 0.5985, 0.5821], ["Se", "4e", 0.332, 0.6089, 0.0131]], "relaxed_in": "r²SCAN+rVV10", "before_relaxation": {"source": "a calculated one from the Alexandria database", "space_group": "P2_1/c", "cell": {"a": 7.634, "b": 13.128, "c": 9.345, "beta": 126.41}, "sites": [["La", "4e", 0.1821, 0.0701, 0.2506], ["La", "4e", 0.1966, 0.0832, 0.6683], ["La", "4e", 0.271, 0.7115, 0.2759], ["N", "4e", 0.0336, 0.5692, 0.153], ["Se", "4e", 0.218, 0.2097, 0.9668], ["Se", "4e", 0.2961, 0.6009, 0.5847], ["Se", "4e", 0.3346, 0.6091, 0.0164]]}}, "values": {"formation_energy_eV_per_atom": -2.218, "energy_above_hull_meV_per_atom": 23, "cohesive_energy_eV_per_atom": 5.87, "band_gap_eV": 1.6, "gap_is_direct": false, "least_direct_gap_eV": 1.7, "density_g_per_cm3": 5.99, "volume_Å3_per_atom": 26.45, "magnetic_order": "none", "dimensions_of_bonding": 3, "is_polar": false, "nearest_neighbours_Å": {"La–N": 2.29, "La–Se": 3.0}, "neighbours": {"La1 and La3": "1 N at 2.29 to 2.36 Å and 6 Se at 3.00 to 3.41 Å", "La2": "2 N at 2.31 and 2.41 Å (83° apart) and 5 Se at 3.10 to 3.35 Å [1 more Se at 4.13 Å]", "N": "4 La at 2.29 to 2.41 Å", "Se1": "6 La at 3.13 to 3.41 Å", "Se2": "5 La (1 at 3.10, 2 at 3.11 and 2 at 3.12 Å)", "Se3": "6 La at 3.00 to 3.35 Å"}, "shortest_distances_of_other_pairs_Å": {"La–La": 3.53}, "lowest_mixture_of_other_formulas": [{"formula": "La4N2Se3", "space_group": "C2/c", "share_of_atoms": 0.643, "formation_energy_eV_per_atom": -2.159, "structure_is_from": "the Materials Project"}, {"formula": "La2Se3", "space_group": "Pnma", "share_of_atoms": 0.357, "formation_energy_eV_per_atom": -2.356, "structure_is_by_analogy": true}], "energy_above_that_mixture_meV_per_atom": 12}, "notes_on_the_results": {"notes": ["Through its 1 N and 6 Se, La1 shares faces with 2 La, edges with 9 La, and corners with 7 La. Through its 2 N and 5 Se, La2 shares faces with 3 La, edges with 7 La, and corners with 6 La. Through its 1 N and 6 Se, La3 shares faces with 2 La, edges with 10 La, and corners with 5 La.", "The crystal lies 23 meV per atom above another structure of this formula, one built by analogy with a form of Pr₃NSe₃, in space group Pnma. That structure has a formation energy of −2.241 eV per atom and 26.3 Å³ per atom, and is listed with 28 atoms in its primitive cell. On its own mesh of k-points, that structure's gap is 1.5 eV in r²SCAN+rVV10.", "No moments survive from a start with parallel spins.", "The band gap is indirect, from Γ to a point near k = (0.5, 0.28, 0). The least direct gap lies at a point near k = (0.5, 0.33, 0). Here k is in the reciprocal axes of the conventional cell."], "on_the_method": {"known_error": "On compounds with a large volume per atom in our tests, it missed measured formation enthalpies by 0.06 eV per atom and volumes by 1.7% on average. Its competing phases and elements may have used any of our builds. Put on one zero, their energies agreed within 0.13 meV per atom in nine of ten, but about one magnetic run in fifty ended in another state."}}, "run_times": {"relaxation_and_ground_state": ["The learned potential PET-MAD, first guess at the structure, which DFT may not use (28 atoms): 18 s on 4 vCPUs (AMD EPYC).", "r²SCAN+rVV10 single point, 2 runs (28 atoms): 14 s (12 k-points, spin-polarised) and 26 s (63 k-points) on 16 vCPUs.", "r²SCAN+rVV10 relaxation (28 atoms, 12 k-points, 5 steps): 12 s on 16 vCPUs (AMD EPYC).", "r²SCAN+rVV10 single point with band energies, 3 runs (28 atoms, 12 k-points): from 10 s (bands at 10 k-points) to 91 s (bands at 69 k-points) on 16 vCPUs, summing to 1.9 min.", "Together these used 46 vCPU-minutes."]}}